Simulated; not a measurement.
{"formula": "Th3WN6", "space_group": "Cmc2_1", "property": "relaxed structure and formation energy", "method": {"name": "r²SCAN", "program": "our DFT code", "known_error": "On compounds other than oxides and halides in our tests, it missed measured formation enthalpies by 0.06 eV per atom and volumes by 1.6% on average. Its competing phases and elements may have used any of our builds. Put on one zero, their energies agreed within 0.13 meV per atom in nine of ten, but about one magnetic run in fifty ended in another state."}, "notes": ["A learned potential took the relaxation's first steps, and DFT finished it. No distortion of lower symmetry was looked for, except any that an order of spins or orbitals brings, so the crystal may be unstable against one.", "The values with spin–orbit coupling rest on a further run, with no atom moved. All the others leave it out. In our tests on ThN and ThTe, the coupling raised the formation energy by 0.01 eV per atom in our DFT code, but by 0.06 and 0.03 in VASP.", "The hull is built from a list of measured and predicted phases of these elements, in the same method. Most of those were relaxed by a learned potential and then loosely by DFT, which in a few left the potential's cell as it was.", "In our tests the cohesive energies of 22 transition metals missed by 0.4 eV per atom on average, and a compound carries its elements' errors in proportion.", "In our tests the cohesive energies of Th to Cm missed by up to 1 eV per atom.", "A label such as Th1 counts that element's sites, in the structure's order.", "The formation energy is relative to fcc Th, bcc W and N₂ molecules.", "Our list of phases has no other structure of this formula, so none was compared.", "Thorium has no stable isotope, so this crystal is radioactive.", "The gap in r²SCAN is typically 20 to 30% too narrow, by our tests."], "values": {"formation_energy_eV_per_atom": -1.673, "energy_above_hull_meV_per_atom": 0, "cohesive_energy_eV_per_atom": 7.13, "band_gap_eV": 2.56, "gap_is_direct": false, "least_direct_gap_eV": 2.68, "density_g_per_cm3": 9.9, "volume_Å3_per_atom": 16.17, "magnetic_order": "none", "formation_energy_with_spin_orbit_eV_per_atom": -1.666, "band_gap_with_spin_orbit_eV": 2.52, "least_direct_gap_with_spin_orbit_eV": 2.63, "dimensions_of_bonding": 3, "is_polar": true, "nearest_neighbours_Å": {"W–N": 1.86, "Th–N": 2.3}, "neighbours": {"Th1": "7 N at 2.40 to 2.71 Å, 1 W at 3.49 Å and 8 Th at 3.75 to 3.99 Å", "Th2": "7 N at 2.30 to 2.81 Å, 3 W (1 at 3.42, 1 at 3.72 and 1 at 3.79 Å) and 6 Th at 3.75 to 3.99 Å", "W": "4 N (3 at 1.86 and 1 at 1.90 Å) and 7 Th at 3.42 to 3.79 Å [WN₄ tetrahedron, angles 101 to 117°]", "N1 and N3": "1 W at 1.86 to 1.90 Å and 3 Th at 2.43 to 2.71 Å", "N2": "1 W at 1.86 Å and 4 Th (2 at 2.78 and 2 at 2.81 Å)", "N4": "4 Th at 2.30 to 2.42 Å"}, "lowest_mixture_of_other_formulas": [{"formula": "ThWN3", "space_group": "Pnma", "share_of_atoms": 0.5, "formation_energy_eV_per_atom": -1.317, "structure_is_from": "our own calculations"}, {"formula": "Th3N4", "space_group": "R-3m", "share_of_atoms": 0.467, "formation_energy_eV_per_atom": -1.84, "structure_is_from": "the Materials Project"}, {"formula": "N2", "space_group": "Pa-3", "share_of_atoms": 0.033, "formation_energy_eV_per_atom": -0.016, "structure_is_from": "the Materials Project"}], "energy_above_that_mixture_meV_per_atom": -155}, "structure": {"cell": {"a": 9.417, "b": 11.947, "c": 5.748}, "sites": [["Th", "4a", 0, 0.1015, 0], ["Th", "8b", 0.2002, 0.3959, 0.0258], ["W", "4a", 0, 0.3055, 0.566], ["N", "4a", 0, 0.2895, 0.2371], ["N", "4a", 0, 0.4504, 0.6817], ["N", "8b", 0.1518, 0.2412, 0.7231], ["N", "8b", 0.1593, 0.008, 0.2672]], "relaxed_in": "r²SCAN", "before_relaxation": {"source": "a calculated one from the Open Quantum Materials Database", "space_group": "Cmc2_1", "cell": {"a": 9.397, "b": 11.912, "c": 5.734}, "sites": [["Th", "4a", 0, 0.1016, 0], ["Th", "8b", 0.1996, 0.3957, 0.0264], ["W", "4a", 0, 0.3052, 0.5662], ["N", "4a", 0, 0.2894, 0.2336], ["N", "4a", 0, 0.4515, 0.6849], ["N", "8b", 0.1529, 0.2404, 0.7263], ["N", "8b", 0.1591, 0.0081, 0.2673]]}}, "notes_on_the_results": {"notes": ["Through its 7 N, Th1 shares edges with 8 Th and 1 W, and corners with 2 Th and 1 W. Through its 7 N, Th2 shares a face with 1 Th, edges with 5 Th and 1 W, and corners with 5 Th and 3 W. Through its 4 N, W shares edges with 3 Th, and corners with 7 Th.", "The relaxed crystal is itself among the listed phases, one from OQMD.", "No moments survive from a start with parallel spins.", "The band gap is indirect, from a point near k = (0.73, 0, 0) to a point near k = (0, 0, 0.23). The least direct gap lies at Γ. Here k is in the reciprocal axes of the conventional cell."]}, "run_times": {"relaxation_and_ground_state": ["The learned potential PET-MAD, first guess at the structure, which DFT may not use (20 atoms): 15 s on 4 vCPUs (AMD EPYC).", "Our DFT code, r²SCAN single point, 3 runs (20 atoms): from 21 s (24 k-points) to 50 s (120 k-points) on 4 vCPUs (Intel Xeon), summing to 1.8 min.", "Our DFT code, r²SCAN relaxation (20 atoms, 32 k-points, 7 steps): 15 s on 16 vCPUs (AMD EPYC).", "Our DFT code, r²SCAN single point with band energies (20 atoms, 32 k-points, bands at 56 k-points): 14 s on 16 vCPUs (AMD EPYC).", "Our DFT code, r²SCAN single point with band energies (20 atoms, 32 k-points, bands at 18 k-points): 28 s on 4 vCPUs (Intel Xeon).", "Our DFT code, r²SCAN+SOC single point with band energies (20 atoms, 24 k-points, bands at 12 k-points): 16 s on 16 vCPUs (AMD EPYC).", "Together these used 22 vCPU-minutes."]}}